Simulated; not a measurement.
{"material": "amorphous Ta₉₄Hf₆ oxide", "family": "amorphous high-κ oxides", "design": {"base": "Ta", "second": "Hf", "second_percent": 6, "third": null, "third_percent": 0, "fourth": null, "fourth_percent": 0, "nitrogen": 0}, "nominal_atomic_percent": {"Hf": 1.73, "O": 71.18, "Ta": 27.09}, "method": "One cell of this glass, which learned potentials quenched from the melt and DFT then relaxed. One cell's values scatter about the glass's. Springs kept the hot anions from pairing. So fast a quench leaves more disorder than a real glass has, and the composition may really crystallise or unmix. VASP then calculated the cells in r²SCAN+rVV10 at one k-point, without spin. A learned potential proposes how the ions follow a strain or a field, and directions in which it slides are pinned. That can leave one cell's modulus a fifth too high. The moduli are Voigt's averages, an upper bound. Neighbours are counted within 1.32 times the cation's usual distance to its three nearest anions, and their means are over the cations. The mean bond length averages each kind of bond's median. The formation energy is from the elements' crystals and molecules, with no correction. The electrons' responses are plain r²SCAN's. The spectrum is of independent electrons on a finer mesh, with the empty bands raised by HSE06's shift. Tauc's line is fitted where α is 30,000 to 200,000 per cm, and no gap is given where it ends well below the cells' lowest transitions. The index is at 633 nm, from ε∞ in a finite field, with that spectrum's dispersion.", "check_against_measurements": {"summary": "Against measurements on dense films and bulk glasses of oxides and oxynitrides, this method's mean error, and its root-mean-square error in a change, were: density 1% low and 5% (45 cases); Young's modulus 18% low and 21% (29 cases); index 1% high and 3% (34 cases); dielectric constant κ 3% low and 37% (76 cases); Tauc gap 13% low and 23% (31 cases, and 1 with no value). Over amorphous materials of all sorts, they were 1% high and 2% for 50 bond lengths, and 1% high and 13% for 53 coordination numbers. No formation energy or thermal conductivity was compared.", "properties": {"density": {"bar": "met", "least_change_taken_as_resolved": "12%"}, "Young's modulus": {"bar": "missed, with an error in a change of 21% (23% among films), against a bar of 11% and 64% for predicting no change", "least_change_taken_as_resolved": "26%"}, "refractive index": {"bar": "missed, with an error in a change of 4.1% among films, against a bar of 3.5% and 19% for predicting no change", "least_change_taken_as_resolved": "7%"}, "dielectric constant κ": {"bar": "missed, with an error in a change of 37% (45% among films), against a bar of 15% and 90% for predicting no change", "least_change_taken_as_resolved": "57%"}, "Tauc gap": {"bar": "missed, with an error in a change of 23%, against a bar of 9% and 39% for predicting no change", "least_change_taken_as_resolved": "26%"}, "mean bond length": {"bar": "missed, with an error in a change of 2.7% among films, against a bar of 2% and 22% for predicting no change", "least_change_taken_as_resolved": "4%"}, "mean coordination number": {"bar": "missed, with an error in a change of 13% (15% among films), against a bar of 10% and 69% for predicting no change", "least_change_taken_as_resolved": "17%"}}}, "atoms_in_the_cell": {"Hf": 1, "O": 72, "Ta": 28}, "density_g_per_cm3": 7.656, "youngs_modulus_gpa": 86.662, "mean_coordination": 5.69, "mean_bond_length_angstrom": 1.959, "formation_energy_ev_per_atom": -3.025, "static_dielectric_constant": 22.377, "refractive_index": 2.133, "tauc_gap_ev": 4.527, "bulk_modulus_gpa": 57.357, "shear_modulus_gpa": 34.715, "electronic_dielectric_constant": 4.351, "hse06_gap_between_levels_at_gamma_ev": 4.451, "failures": [], "structure_from_the_learned_potential": {"cubic_cell_side_angstrom": 11.21, "positions_angstrom": {"Hf": [[10.273, 10.689, 7.942]], "O": [[4.204, 5.981, 0.408], [9.304, 2.516, 10.058], [10.407, 3.445, 0.745], [3.188, 1.992, 2.692], [6.215, 2.68, 4.728], [1.016, 5.698, 8.267], [9.697, 1.362, 2.875], [5.976, 7.758, 5.736], [0.313, 2.687, 8.632], [10.597, 0.344, 9.947], [10.377, 9.198, 9.195], [4.404, 10.224, 2.907], [0.733, 1.49, 0.953], [6.501, 3.008, 7.659], [0.057, 7.8, 4.462], [9.091, 11.095, 0.838], [5.911, 11.005, 0.772], [7.343, 5.772, 11.056], [10.0, 8.536, 1.371], [1.802, 3.029, 10.446], [9.641, 6.05, 0.551], [4.262, 1.883, 8.465], [3.99, 6.908, 9.126], [5.229, 4.092, 2.442], [0.834, 8.11, 7.097], [9.959, 6.15, 6.976], [7.2, 3.119, 10.631], [6.139, 7.913, 0.36], [1.384, 1.12, 4.303], [6.826, 2.023, 1.993], [9.876, 9.893, 3.539], [5.579, 7.887, 3.044], [6.561, 0.884, 9.559], [6.145, 0.468, 6.821], [2.084, 9.112, 9.163], [2.862, 0.086, 1.192], [1.087, 7.284, 1.974], [0.146, 3.756, 6.188], [3.187, 6.109, 2.774], [7.314, 0.109, 4.078], [5.632, 9.312, 8.001], [0.342, 3.563, 3.55], [6.649, 5.301, 4.2], [9.016, 3.483, 7.642], [8.028, 7.025, 2.579], [2.064, 2.016, 6.729], [4.302, 10.483, 10.048], [0.776, 9.698, 0.226], [2.076, 0.696, 9.88], [4.423, 2.167, 0.105], [4.144, 0.724, 4.731], [0.784, 10.896, 7.065], [2.536, 9.936, 4.979], [9.869, 4.91, 9.556], [3.516, 8.71, 0.786], [3.507, 10.794, 7.458], [8.327, 4.13, 1.829], [3.298, 7.94, 7.068], [5.047, 5.488, 7.007], [2.993, 4.035, 8.23], [2.893, 3.882, 4.708], [1.364, 10.024, 2.819], [8.714, 3.465, 4.111], [5.375, 4.6, 9.697], [6.472, 6.995, 8.757], [8.582, 7.461, 5.084], [2.384, 3.937, 1.444], [7.381, 9.514, 2.198], [9.568, 9.407, 6.596], [1.808, 6.88, 10.56], [8.746, 0.772, 7.818], [8.485, 8.753, 10.711]], "Ta": [[5.124, 11.06, 8.444], [8.831, 4.362, 11.031], [10.626, 4.573, 7.779], [10.102, 9.803, 10.964], [5.587, 6.434, 10.37], [2.723, 7.01, 0.997], [5.544, 9.307, 1.709], [2.496, 10.239, 10.716], [5.207, 7.498, 7.416], [1.395, 2.803, 5.118], [0.141, 8.67, 2.788], [6.975, 3.631, 3.214], [2.36, 2.307, 8.555], [3.45, 4.299, 2.91], [2.573, 2.048, 0.832], [7.97, 2.237, 8.609], [8.34, 7.35, 0.767], [4.924, 3.967, 8.067], [9.96, 3.152, 2.717], [5.928, 0.888, 5.061], [6.92, 7.109, 4.155], [6.163, 1.586, 0.233], [2.062, 7.206, 8.655], [2.812, 0.038, 3.368], [10.193, 7.77, 6.032], [8.638, 10.901, 2.695], [11.152, 2.115, 10.518], [2.177, 9.666, 6.728]]}}, "structure_relaxed_by_dft": {"cubic_cell_side_angstrom": 11.153, "positions_angstrom": {"Hf": [[10.159, 10.571, 7.869]], "O": [[4.182, 5.961, 0.447], [9.28, 2.501, 10.02], [10.412, 3.48, 0.711], [3.14, 2.127, 2.725], [6.201, 2.386, 4.545], [0.986, 5.685, 8.277], [9.601, 1.346, 2.791], [5.994, 7.767, 5.747], [0.3, 2.741, 8.593], [10.558, 0.313, 9.851], [10.398, 9.093, 9.14], [4.719, 10.554, 3.192], [0.756, 1.53, 0.989], [6.455, 2.933, 7.546], [0.147, 7.762, 4.436], [9.019, 11.059, 0.737], [5.959, 10.924, 0.808], [7.27, 5.749, 11.002], [9.902, 8.493, 1.376], [1.81, 3.064, 10.38], [9.53, 6.054, 0.589], [4.244, 1.868, 8.399], [3.959, 6.879, 9.104], [5.248, 4.185, 2.498], [0.785, 8.062, 7.074], [9.898, 6.095, 6.887], [7.156, 3.098, 10.483], [6.063, 7.901, 0.375], [1.267, 1.071, 4.209], [6.723, 2.07, 1.931], [9.945, 9.869, 3.538], [5.543, 7.985, 3.151], [6.528, 0.841, 9.448], [5.945, 0.246, 6.53], [2.063, 9.119, 9.157], [2.919, 0.152, 1.276], [1.02, 7.145, 1.95], [0.214, 3.78, 6.12], [3.199, 6.15, 2.866], [7.29, 11.123, 3.873], [5.56, 9.248, 8.033], [0.416, 3.525, 3.503], [6.591, 5.18, 4.426], [8.993, 3.444, 7.538], [7.721, 6.7, 2.498], [1.964, 1.93, 6.71], [4.259, 10.505, 10.001], [0.779, 9.651, 0.312], [2.02, 0.73, 9.903], [4.413, 2.167, 0.096], [3.835, 1.005, 4.866], [0.692, 10.804, 6.934], [2.63, 9.903, 4.97], [9.733, 4.939, 9.457], [3.551, 8.722, 0.954], [3.414, 10.768, 7.482], [8.28, 4.005, 1.798], [3.247, 7.909, 7.051], [5.015, 5.481, 6.929], [2.958, 4.009, 8.11], [2.924, 3.908, 4.772], [1.524, 9.862, 2.832], [8.748, 3.513, 4.104], [5.31, 4.566, 9.589], [6.447, 6.947, 8.716], [8.609, 7.385, 4.9], [2.444, 4.04, 1.402], [7.483, 9.24, 2.029], [9.4, 9.27, 6.581], [1.832, 6.908, 10.57], [8.659, 0.737, 7.781], [8.418, 8.713, 10.596]], "Ta": [[5.125, 11.033, 8.341], [8.795, 4.388, 10.987], [10.594, 4.535, 7.736], [10.057, 9.728, 10.883], [5.549, 6.382, 10.32], [2.73, 6.981, 1.097], [5.542, 9.283, 1.766], [2.523, 10.223, 10.742], [5.167, 7.45, 7.383], [1.43, 2.783, 5.078], [0.184, 8.619, 2.754], [6.97, 3.599, 3.29], [2.345, 2.285, 8.506], [3.465, 4.311, 2.957], [2.588, 2.144, 0.839], [7.937, 2.253, 8.544], [8.199, 7.39, 0.8], [4.89, 3.927, 7.948], [9.949, 3.129, 2.667], [5.659, 0.596, 4.743], [6.903, 6.992, 4.198], [6.162, 1.581, 0.205], [2.033, 7.203, 8.673], [2.766, 0.128, 3.43], [10.19, 7.712, 5.99], [8.647, 10.767, 2.615], [11.116, 2.084, 10.463], [2.155, 9.624, 6.703]]}}, "run_times": ["melt and quench on the learned potential PET-MAD-S 1.6 (with VASP's single points, to correct its pressure), 6 runs (97 to 101 atoms): 2,884 to 8,053 s each on 4 vCPUs (AMD EPYC, Intel Xeon).", "r²SCAN+rVV10 relaxation in VASP, 6 runs (97 to 101 atoms): 621 to 2,046 s each on 16 vCPUs (AMD EPYC, Intel Xeon).", "r²SCAN response to a field in VASP, 4 runs (97 to 101 atoms): 1,898 to 3,683 s each on 16 vCPUs (AMD EPYC).", "r²SCAN+rVV10 force constants in VASP, 4 runs (97 to 101 atoms): 384 to 795 s each on 16 vCPUs (AMD EPYC).", "r²SCAN+rVV10 elastic constants in VASP, with no result: 801 s on 16 vCPUs (Intel Xeon).", "HSE06 levels in VASP, 4 runs (97 to 101 atoms): 240 to 319 s each on 16 vCPUs (AMD EPYC, Intel Xeon).", "r²SCAN optical spectrum in VASP, 4 runs (97 to 101 atoms): 452 to 1,069 s each on 16 vCPUs (AMD EPYC, Intel Xeon).", "r²SCAN+rVV10 elastic constants in VASP, 5 runs (97 to 101 atoms): 909 to 1,598 s each on 16 vCPUs (AMD EPYC)."]}